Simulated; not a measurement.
{"formula": "Ba2NiRhO6", "space_group": "Fm-3m", "property": "electronic permittivity and Born charges", "method": {"name": "HSE06 perturbation theory, with the ions held, on the structure from r²SCAN+U (U = 2.4 eV on Ni), in its magnetic order and averaged over that order's domains", "program": "dft", "known_error": "In our tests of HSE06 on 15 magnetic insulators, beside four in which it gave no value or didn't finish, the electronic permittivity was typically 6% from the measured one, and no crystal's mean error was much over 10%, except in two compounds of Eu, whose values were 20 and 51% too high, but no tested crystal had a moment on a 4d or 5d metal."}, "notes": ["The structure's stability wasn't tested in HSE06.", "The remaining notes are on the crystal's structure and ground state.", "r²SCAN+U can choose the wrong magnetic order, or give one to a crystal that really has none."], "caution": "Some of these results are doubtful; see the notes after them.", "values": {"electronic_permittivity": null, "refractive_index": null, "principal_refractive_indices": null, "birefringence": null, "reflectance_below_the_gap": null, "electronic_polarisability_Å3_per_formula_unit": null, "electronic_permittivity_tensor": null, "born_charges_e": null}, "structure": {"cell": {"a": 8.026}, "sites": [["Ba", "8c", 0.25, 0.25, 0.25], ["Ni", "4a", 0, 0, 0], ["Rh", "4b", 0.5, 0.5, 0.5], ["O", "24e", 0.2581, 0, 0]], "relaxed_in": "r²SCAN+U (U = 2.4 eV on Ni)", "starting_structure": "a calculated one from the Alexandria database"}, "ground_state": {"method": "r²SCAN+U", "program": "dft", "energy_above_hull_meV_per_atom": 19, "magnetic_order": "antiferromagnetic"}, "notes_on_the_results": {"notes": ["The numbers that follow are only as calculated, and are too unsure to count as results. The response to a field didn't converge with the k-points of our usual mesh, and a run on a finer one gave no result.", "Electronic permittivity ε∞, with the ions held: 7.46. Well below the gap and above the vibrations, the mean gives a refractive index of 2.731.", "Born charges in e, as means over directions: Ba +2.78, Ni +3.22, Rh +6.92, O −2.62 (principal values −4.35, −1.75 and −1.75).", "Where the gap without exact exchange is narrow or closed, as it is here, HSE06's electronic permittivity can be far off.", "The remaining notes are on the crystal's structure and ground state.", "In its magnetic order, a distortion shifts atoms by up to 0.01 Å, which is averaged out in the structure that is given.", "The crystal has moments on Rh, which has no U, and in our tests on such compounds the gap in r²SCAN+U was typically a third of HSE06's.", "The ground state leaves out spin–orbit coupling, which is strong on Rh, and can change or remove the moments, and with them the order and any gap."]}, "run_times": {"this_property": ["HSE06 single point (40 atoms, 16 k-points, spin-polarised): 77 s on 16 vCPUs (AMD EPYC).", "HSE06 DFPT permittivity and Born charges with their ground state (40 atoms, 16 k-points, spin-polarised): 53 min on 32 vCPUs (AMD EPYC).", "PBEsol+U single point, 4 runs (40 atoms, 16 k-points, spin-polarised): 19 to 44 s each on 4 vCPUs (AMD EPYC), summing to 2.1 min.", "PBEsol+U single point (40 atoms, 100 k-points, spin-polarised): 17 s on 16 vCPUs (AMD EPYC).", "PBEsol+U search for the lowest filling of the orbitals (40 atoms, 9 k-points, spin-polarised, light settings): 37 s on 4 vCPUs (AMD EPYC).", "PBEsol+U single point with band energies, 2 runs (40 atoms, 100 k-points, spin-polarised): 19 s (bands at 3 k-points) and 47 s (bands at 40 k-points) on 16 vCPUs (AMD EPYC).", "HSE06 DFPT permittivity and Born charges with their ground state, unfinished (40 atoms, 72 k-points, spin-polarised): 10 h on 32 vCPUs (AMD EPYC).", "Together these used 363 vCPU-hours."]}}